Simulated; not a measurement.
{"formula": "W5Mn", "space_group": "Cmmm", "property": "optical response and colour of a metal", "method": {"name": "r²SCAN", "program": "dft", "known_error": "In our tests on 21 metals, its reflectance near 633 nm missed the measured one by 4 percentage points in the median, but by 19 to 28 in copper, TiN and AuAl₂, and in an earlier test by 38 in VN."}, "notes": ["The spectrum is that of independent particles, without local fields or spin–orbit coupling. The free electrons' damping isn't calculated, but taken as 0.1 eV. The transitions between bands are smeared by 0.1 eV, and their lifetimes, which would smooth peaks and dips, are left out.", "A reflectance is a flat surface's at normal incidence, and the colour is that of its mirror reflection in daylight. They and ε are means over polarisations. The film is free-standing and has that mean ε, and the sunlight is AM1.5G. The sphere is far smaller than the wavelength, and a value for a range is a mean over photon energy.", "These are the figures of the magnetic order that is given, and can change much with that order. The plasma energy and colour can be far off if the moments are false.", "The lowest plasmon is taken as the first energy at which ε₁ rises through zero with an ε₂ under 2, or under 5 if that zero is sharp.", "The remaining notes are on the crystal's structure and ground state.", "r²SCAN can give a metal moments that are too large, or that the real one lacks, and can choose the wrong order."], "structure": {"cell": {"a": 4.422, "b": 13.242, "c": 3.157}, "sites": [["W", "2a", 0, 0, 0], ["W", "4i", 0, 0.3346, 0], ["W", "4j", 0, 0.1645, 0.5], ["Mn", "2c", 0.5, 0, 0.5]], "relaxed_in": "r²SCAN", "starting_structure": "a calculated one from the Alexandria database"}, "values": {"unscreened_plasma_energy_of_free_electrons_eV": 5.27, "least_unscreened_plasma_energy_over_polarisations_eV": 4.8, "polarisation_of_plasmon_and_onset": "along a", "lowest_plasmon_eV": null, "interband_onset_eV": null, "reflectance_percent": {"450 nm": 53, "550 nm": 57, "633 nm": 61, "650 nm": 62}, "permittivity_at_633_nm": {"ε1": -4.2, "ε2": 27}, "interband_ε2": {"0.5 eV": 70, "0.75 eV": 58, "1 eV": 52, "1.25 eV": 50, "1.5 eV": 39, "2 eV": 26, "3 eV": 18, "5 eV": 20}, "plasmonic_quality_−ε1/ε2_at_633_nm": 0.16, "colour_CIELAB": {"L*": 81, "a*": 1, "b*": 5, "C*": 5}, "sunlight_absorbed_by_an_opaque_piece_percent": 36, "daylight_through_a_10_nm_film_percent": 18, "width_of_hyperbolic_range_eV": 0.0, "absorption_of_a_small_sphere_in_water_um2_per_um3": {"400 to 700 nm": 12, "700 to 1350 nm": 3.4}, "mean_interband_ε2_from_800_to_2500_nm": 53}, "ground_state": {"method": "r²SCAN", "program": "dft", "energy_above_hull_meV_per_atom": 106, "magnetic_order": "ferromagnetic"}, "notes_on_the_results": {"notes": ["The free electrons' plasma energy is 5.27 eV (5.5 along a, 4.8 along b and 5.5 along c). The plasmon is given for light polarised along a, where the crystal conducts best. That polarisation's ε₁ first rises through zero at 1.15 eV, but with an ε₂ of 49 that is too damped to count as a plasmon. That polarisation has no plasmon up to 24 eV.", "Up to 8 eV, the mean ε₂ of the transitions between bands has a local peak of 20 at 4.9 eV. For light polarised along a, the ε₂ of the transitions between bands is already over 1 at 0.3 eV, the lowest energy that is looked at, so no onset is given.", "The absorption of a small sphere of it in water has no strong, clear peak between 0.5 and 5 eV, but rises to 27 μm² per μm³ by 5 eV. The sphere's plasmon needs ε₁ near −3.5 and a small ε₂.", "From 2.60 eV to 2.74 eV, ε₁ is negative for one polarisation and positive for another, and that is the widest of several such stretches. But to count as hyperbolic it has to be larger in size than ε₂ in both, and no such range is 0.05 eV wide. Within that stretch it comes nearest at 2.67 eV, where ε is 0.27 + 19i along a, 0.48 + 21i along b and −0.49 + 20i along c."]}, "run_times": {"this_property": ["r²SCAN single point with independent-particle optics (6 atoms, 972 k-points, 104 bands, k·p interpolation between the k-points, spin-polarised): 2.4 min on 4 vCPUs (AMD EPYC)."]}}